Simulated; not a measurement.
{"formula": "Zr3Fe2Ir", "space_group": "P4/mmm", "property": "magnetocrystalline anisotropy and orbital moments", "method": {"name": "r²SCAN with spin–orbit coupling, in the projected form, by second variation, summed by tetrahedra", "program": "dft", "known_error": "On 20 ferromagnetic metals in our tests, given their measured structures and orders, it had the measured easy direction for 16 and the anisotropy constant within a factor of two for 10, but another order can reverse its sign. r²SCAN has no unique form for spins that can tilt. On 60 random magnets with small cells, in the DFT code but with smearing, older PAW data and coarser k-meshes, the spin–orbit part in its multicollinear form, which we trust less, differed from the projected form's by a median of 21%, and had the other sign for 6. In the projected form, second variation came within 10% of self-consistent runs for 56 of the 58 of those that had both."}, "notes": ["With so heavy an element, second variation can be a third off a self-consistent result.", "The anisotropy is for 0 K, and includes the dipolar energy. We haven't tested the orbital moments against measurements.", "An element's sites are numbered as they come in the structure.", "The remaining notes are on the crystal's structure and ground state.", "r²SCAN puts the magnetic metals Cr, Fe and Co too low in energy beside many of their compounds, so one that has been made can seem unstable, most of all where that element is among its competing phases.", "r²SCAN can give a metal moments that are too large, or that the real one lacks, and can choose the wrong order."], "values": {"anisotropy_constant_MJ_per_m3": -0.38, "anisotropy_energy_meV_per_magnetic_atom": -0.12, "easy_plane_at_right_angles_to": "c", "direction_is_clear_of_the_k_point_error": true, "spin_magnetisation_T": 0.16, "orbital_moments_μB": {"spins along c": {"Zr1": -0.024, "Zr2": -0.011, "Fe": 0.038, "Ir": 0.007}, "spins along a": {"Zr1": -0.025, "Zr2": -0.018, "Fe": 0.036, "Ir": 0.027}}}, "structure": {"cell": {"a": 3.223, "c": 9.765}, "sites": [["Zr", "1a", 0, 0, 0], ["Zr", "2g", 0, 0, 0.3251], ["Fe", "2h", 0.5, 0.5, 0.1691], ["Ir", "1d", 0.5, 0.5, 0.5]], "relaxed_in": "r²SCAN", "starting_structure": "a guess, made by putting other elements into a known structure and scaling its cell"}, "ground_state": {"method": "r²SCAN", "program": "dft", "energy_above_hull_meV_per_atom": 128, "magnetic_order": "ferrimagnetic"}, "notes_on_the_results": {"notes": ["Spin–orbit coupling is added to the collinear state by second variation. In r²SCAN the spin moments within atomic spheres are Zr1 −0.51, Zr2 −0.31, Fe 1.75, Ir 0.11 μB. The magnetic atoms are taken to be those of Fe.", "The spins lie in the plane at right angles to c. Along c they cost 0.119 meV per magnetic atom more, so K = −0.375 MJ/m³, to within about 0.045 from the k-points and how they are summed.", "In meV per magnetic atom, the energy along a less that along c is made of −0.086 from spin–orbit coupling in second variation with smearing, −0.028 from removing the smearing and −0.005 from the dipolar fields between the atoms (without a sample's shape). Half the change in each element's spin–orbit energy is Zr −0.066, Fe +0.001, Ir +0.052. That splits what two elements cause together equally between them, and would add up to the first part if second order were exact. Here the shares add up to −0.012, which is far from it, so they are at best a rough guide to which element causes the anisotropy.", "Orbital moments are means over a site's atoms, projected on orthogonalised (Löwdin) atomic orbitals, in second variation, and positive where parallel to the atom's spin.", "The anisotropy field 2|K|/M would be 5.9 T, but no field, magnetic hardness or energy product is given as a value where μ₀M is under 0.2 T.", "The dipolar part is summed over the spin density of the run without spin–orbit coupling. It leaves out each atom's field on itself, taking an atom to be all the points that lie nearest to it. With touching spheres as the atoms, it would be −0.004 meV per magnetic atom, in place of −0.005.", "In its projected form, r²SCAN sees the spin density only along the direction that is being tested, so a tilt of the spins away from that direction has no exchange field.", "By the DFT code's own check, second variation's spin–orbit part may be off even in sign, through terms of higher order in the coupling or too coarse a k-mesh.", "The finest k-mesh has 11,664 points. The directions' energies are summed on it by tetrahedra, which have no smearing but converge more slowly with the k-mesh. The density, the spin and orbital moments and the elements' shares have a Gaussian smearing of 0.1 eV. The PAW data and the cutoff, of 627 eV, are the defaults of the DFT code."]}, "run_times": {"this_property": ["r²SCAN single point (6 atoms, 432 k-points, spin-polarised): 60 s on 4 vCPUs (Intel Xeon).", "NumPy and SciPy, dipolar sum over the spin density: 4 s on 4 vCPUs (Intel Xeon).", "r²SCAN single point with force-theorem magnetic anisotropy, continued from the converged state, 2 runs (6 atoms, 432 k-points, spin-polarised): 2.9 min (3,456-point k-mesh for the non-self-consistent bands) and 6.2 min (11,664-point k-mesh for the non-self-consistent bands) on 4 vCPUs (Intel Xeon).", "Together these used 41 vCPU-minutes."]}}